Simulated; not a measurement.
{"formula": "Au3Ge2Sb2", "space_group": "C2/m", "property": "Bader charges", "method": {"name": "r²SCAN, with Bader's analysis of the density", "program": "our DFT code", "known_error": "In our tests on over 100 crystals, our DFT code's and VASP's mean charges of an element differed by 0.01 e in the median, and by about 0.3 e at most, in perchlorates, where our DFT code's match a calculation with all the electrons."}, "notes": ["Sites are numbered by element in the order of the structure's list, and are given only where an element's atoms differ by 0.05 e or more.", "A Bader charge is not an oxidation state: in a salt it's usually smaller, and in an alloy it also counts how the atoms share the space.", "Our own script averages the atoms' charges, and gives any maximum of the density on a bond between two like atoms of a non-metal or metalloid to those atoms.", "Electrons between the atoms, as in an electride, count as an atom's unless the density has a maximum there.", "The values leave out spin–orbit coupling."], "values": {"mean_charges_e": {"Au": -0.58, "Ge": 0.43, "Sb": 0.44}, "charges_of_unlike_sites_e": {"Au1": -0.74, "Au2": -0.51}, "mean_basin_volumes_Å3": {"Au": 23.6, "Ge": 17.8, "Sb": 26.5}}, "structure": {"cell": {"a": 12.969, "b": 4.334, "c": 5.672, "beta": 90.13}, "sites": [["Au", "2a", 0, 0, 0], ["Au", "4i", 0.3185, 0, 0.5253], ["Ge", "4i", 0.0885, 0, 0.413], ["Sb", "4i", 0.3649, 0, 0.0298]], "relaxed_in": "r²SCAN", "starting_structure": "a calculated one from the Alexandria database"}, "ground_state": {"method": "r²SCAN", "program": "our DFT code", "energy_above_hull_meV_per_atom": 90, "magnetic_order": "none"}, "notes_on_the_results": {"notes": ["The remaining notes are on the crystal's structure and ground state.", "The crystal's relaxation began in space group P-1 with 7 atoms in the primitive cell, and ended within 0.03 Å of the higher symmetry of space group C2/m."]}, "run_times": {"this_property": ["Our DFT code, r²SCAN single point with Bader charges (7 atoms, 600 k-points): 22 s on 16 vCPUs (AMD EPYC)."]}}